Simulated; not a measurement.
{"formula": "SrMg2ReN4", "space_group": "Pmn2_1", "property": "electric field gradients and quadrupole couplings", "method": {"name": "r²SCAN", "program": "dft", "known_error": "In our tests on 74 crystals, none a known magnet or with a U, 83 quadrupole couplings lay typically 10% from the measured ones, but small ones can be far off, and in four salts with nearly degenerate d orbitals Fe's Mössbauer splittings were mostly 1.6 to 3 times too large."}, "notes": ["The gradients are for atoms at rest. Vzz is the tensor's principal value of largest size. A coupling is the size of eQVzz/h, for the isotope's tabulated quadrupole moment Q (Stone, IAEA, INDC(NDS)-0833, 2021). A site's number counts its element's sites in the structure's order. The gradients are calculated with harder PAW data than usual, which can change the gradients at elements other than Re by about a tenth.", "Spin–orbit coupling is left out, which can move the gradients at and beside Re. In our tests it moved some heavy elements' by next to nothing, and Bi's in Bi₂Se₃ by over half.", "The remaining notes are on the crystal's structure and ground state.", "The magnetic orders were compared without spin–orbit coupling, which is strong on Re, and can change which is lowest.", "r²SCAN can choose the wrong magnetic order, or give one to a crystal that really has none."], "caution": "Some of these results are doubtful; see the notes after them.", "structure": {"cell": {"a": 7.465, "b": 5.711, "c": 5.504}, "sites": [["Sr", "2a", 0, 0.1881, 0], ["Mg", "4b", 0.247, 0.3232, 0.4857], ["Re", "2a", 0, 0.8019, 0.4757], ["N", "2a", 0, 0.1287, 0.5248], ["N", "2a", 0, 0.7629, 0.1401], ["N", "4b", 0.1986, 0.6605, 0.6145]], "relaxed_in": "r²SCAN", "starting_structure": "a calculated one from the Alexandria database"}, "values": {"sites": {"Sr": {"Vzz_1e21_V_per_m2": -5.22, "asymmetry": 0.87, "isotope": "87Sr", "quadrupole_coupling_size_MHz": 38.5, "highest_NQR_line_MHz": 6.01}, "Mg": {"Vzz_1e21_V_per_m2": 0.98, "asymmetry": 0.13, "isotope": "25Mg", "quadrupole_coupling_size_MHz": 4.72, "highest_NQR_line_MHz": 1.41}, "Re": {"Vzz_1e21_V_per_m2": 11.2, "asymmetry": 0.27, "Vzz_axis": "at 54° to its shortest bond (to N)", "isotope": "187Re", "quadrupole_coupling_size_MHz": 524, "highest_NQR_line_MHz": 155}, "N1": {"Vzz_1e21_V_per_m2": 0.85, "asymmetry": 0.61, "isotope": "14N", "quadrupole_coupling_size_MHz": 0.421, "highest_NQR_line_MHz": 0.381}, "N2": {"Vzz_1e21_V_per_m2": -0.73, "asymmetry": 0.9, "isotope": "14N", "quadrupole_coupling_size_MHz": 0.362, "highest_NQR_line_MHz": 0.352}, "N3": {"Vzz_1e21_V_per_m2": 0.97, "asymmetry": 0.78, "isotope": "14N", "quadrupole_coupling_size_MHz": 0.479, "highest_NQR_line_MHz": 0.452}}}, "ground_state": {"method": "r²SCAN", "program": "dft", "energy_above_hull_meV_per_atom": 59, "magnetic_order": "antiferromagnetic"}, "notes_on_the_results": {"notes": ["By Löwdin's projections, Re's d orbitals hold 5.11 electrons, and dxy + dx²−y² − (dxz + dyz)/2 − dz² is +0.33, with z along the axis of Vzz. These counts move charge from anions to cations, so they compare only between sites with like neighbours, and to about 0.03 electron. A positive imbalance makes Vzz more positive, but uneven p orbitals, which aren't counted, often outweigh it.", "The gradients are those of the magnetic state, whose order, uneven filling of the orbitals or slight distortion can give a site a gradient or an asymmetry that the structure's symmetry forbids. Where it makes a site's atoms differ, the largest is given. Vzz runs from +0.93 to +0.98 at Mg. An NQR line leaves out the hyperfine field of that order, which would split it.", "Where the asymmetry is near 1, Vzz's sign and axis say little.", "The remaining notes are on the crystal's structure and ground state.", "Calculated moments can open a gap as narrow as this crystal's in one that is really a metal, as r²SCAN's do in TaSe₂, though a real gap may also be wider."]}, "run_times": {"this_property": ["r²SCAN single point with electric field gradients (32 atoms, 200 k-points, spin-polarised, 800 eV cutoff): 15 min on 16 vCPUs (Intel Xeon).", "r²SCAN single point (32 atoms, 200 k-points, spin-polarised): 3.0 min on 16 vCPUs (Intel Xeon).", "Together these used 4.8 vCPU-hours."]}}